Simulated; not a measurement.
{"material": "amorphous SiO₂/largely crystalline HfO₂ with an oxide layer of 50% Ac and 50% Zr", "family": "dipole layers between amorphous silica and largely crystalline hafnia", "design": {"dopant": "Zr", "codopant": "Ac", "share": 50}, "added_cations_1e14_per_cm2": {"Ac": 3.63, "Zr": 3.63}, "method": "Learned potentials made this structure. NEP89 quenched the two films, and PET-MAD relaxed them, and then, with every mass set to 25 u, melted the middle of the stack at 5000 K, held it at 3200 K for 4.5 ps, cooled it to 1400 K in 9 ps and then to 100 K, and relaxed it. r²SCAN at 500 eV (PAW, Γ point, dipole correction) then relaxed it for up to 12 steps, towards 0.12 eV/Å. Atoms tagged 0 stayed where the potentials put them, and those tagged 2 moved as one body. The undoped stacks' and crystalline oxides' values were calculated beforehand in the DFT code, with the same PAW files. A threshold shift is the vacuum step of a blank, which is the same stack with a layer of HfO₂, less this stack's.", "check_against_measurements": "This method missed its check: for six elements, differences between mean shifts were 0.32 V off, where 0.25 was allowed and predicting no change gives 0.44. That supports a large change's direction, and not its size. The other quantities are unchecked. No measured shift was compared for Ac. No measured shift was compared for Zr.", "limits": "There is no silicon channel, gate metal or fixed charge, and the layer was put at the interface by hand. The potentials have no explicit long-range electrostatics. PET-MAD's energies favour large dipoles more than r²SCAN's do, so it probably exaggerates differences between layers. The slab's free faces can set its gap. The melt's height is fixed by an assumed volume for each oxide, which the added thickness mostly repeats.", "note": "This is one small glass. Its step scatters from glass to glass by 0.6 to 1.2 V, depending on the layer, so only the mean of many is a prediction. A state's shares are as the DFT code divides it among the atoms, and another division would give other shares.", "zero_of_the_shifts": "The blank only adds HfO₂ to HfO₂, which should shift nothing, yet its vacuum step lies 0.26 ± 0.05 V from that of the stack with no layer, for an unknown cause. So the zero of these shifts is unsure by about that much, and those from the blank were mostly more negative than the measured ones.", "threshold_shift_of_all_cells_V": {"mean": -0.488, "standard_error": 0.071, "cells": 126, "mean_from_the_stack_with_no_layer": -0.225}, "r2SCAN": {"vacuum_step_hafnia_less_silica_eV": -1.722, "slab_gap_eV": 4.13, "highest_filled_state_shares": {"Si": 0.01, "O": 0.93, "Hf": 0.02, "Ac": 0.04, "Zr": 0.01}, "lowest_empty_state_shares": {"Si": 0.0, "O": 0.4, "Hf": 0.6, "Ac": 0.0, "Zr": 0.0}, "threshold_shift_V": -0.253, "largest_force_left_eV_per_angstrom": 0.098, "dopants": {"Ac": {"effective_coordination_number": 6.2, "oxygen_bond_angstrom": 2.567, "share_of_its_oxygens_on_Si": 0.41, "share_of_its_oxygens_on_Hf": 0.59}, "Zr": {"effective_coordination_number": 5.3, "oxygen_bond_angstrom": 2.079, "share_of_its_oxygens_on_Si": 0.65, "share_of_its_oxygens_on_Hf": 0.35}}, "Si_O_Si_bridges": 39, "oxygens_on_one_Si": 18, "O_O_bonds": 0}, "structure_from_the_learned_potentials": {"cell_angstrom": [10.5, 10.5, 30.0], "elements": "Si Si O O O Si O Si Si O O Si O O Si O O O O O O Si O O Si Si Si Si O O O Si O O O O Si O Si O O O O O Si O O O Si O O Si O Si O O Si O O O Si O Si O O O O O Si O Si O O O O Hf O Hf O Hf O O Hf O Hf Hf O O Hf O O O Hf O Hf O Hf O O O Hf O Hf O Hf Hf O Hf O O O O O O O O O O O O Hf O O O O Hf Hf O O Hf O O O Hf Hf Hf O Hf O O Hf O O O Ac Zr O Ac Ac O Ac O O O O O O Zr O O O Zr O O Zr O", "tags": "0110110001000111101101101011110110011101111111001001001110100000110001002121111122221222211212122111112211122121112121212212121212222122211122111111111111111111111111", "positions_angstrom": [[5.265, 9.789, 6.445], [7.471, 5.791, 9.491], [1.54, 4.877, 12.636], [4.364, 3.748, 6.85], [8.533, 5.171, 10.554], [2.182, 2.154, 13.943], [2.082, 4.79, 7.501], [4.171, 7.804, 8.459], [0.012, 1.104, 7.172], [3.34, 9.516, 12.24], [4.382, 6.175, 8.178], [0.307, 8.926, 6.181], [2.952, 1.602, 7.655], [0.984, 9.592, 15.068], [9.557, 7.977, 11.615], [6.399, 2.874, 14.043], [0.711, 2.924, 14.033], [5.263, 8.869, 7.823], [8.341, 2.709, 9.474], [10.357, 8.997, 12.664], [6.665, 4.502, 8.971], [3.751, 8.125, 11.487], [1.79, 2.926, 9.398], [0.81, 10.486, 6.284], [0.384, 8.45, 14.144], [8.231, 9.89, 6.418], [1.467, 6.468, 12.362], [5.69, 6.148, 11.822], [4.769, 6.66, 16.354], [2.0, 1.25, 12.616], [0.596, 0.721, 8.67], [6.802, 3.377, 15.488], [2.382, 1.233, 15.274], [3.448, 6.298, 5.81], [4.139, 8.991, 5.519], [9.854, 7.492, 14.979], [3.173, 0.582, 11.714], [6.457, 2.898, 11.13], [2.056, 1.378, 8.988], [2.584, 7.037, 11.389], [9.304, 8.322, 10.045], [7.44, 2.243, 16.397], [6.432, 6.626, 10.428], [3.849, 4.246, 19.131], [9.361, 3.844, 10.123], [4.476, 1.399, 12.062], [1.498, 8.148, 5.39], [10.365, 4.466, 8.977], [0.159, 4.019, 12.886], [6.758, 9.815, 5.759], [2.825, 8.132, 7.6], [6.668, 3.003, 9.562], [8.307, 6.558, 8.27], [2.994, 7.885, 5.993], [4.148, 8.331, 9.964], [2.768, 0.532, 10.156], [3.386, 6.686, 17.167], [8.932, 0.849, 6.809], [0.056, 6.685, 11.628], [9.318, 9.075, 5.492], [3.603, 5.219, 7.07], [0.397, 2.699, 7.062], [4.455, 2.186, 7.457], [5.073, 0.924, 6.62], [4.609, 4.962, 11.64], [10.104, 3.367, 11.513], [5.297, 2.321, 8.856], [10.45, 8.149, 7.599], [1.056, 3.74, 8.171], [4.959, 7.529, 12.378], [9.045, 8.014, 8.429], [8.076, 9.159, 7.851], [2.064, 5.747, 24.55], [5.444, 9.24, 17.061], [9.06, 5.747, 24.547], [6.623, 5.907, 16.881], [7.642, 2.283, 19.372], [3.805, 5.848, 20.519], [2.298, 2.513, 17.481], [7.247, 0.677, 20.517], [9.053, 2.938, 24.606], [2.059, 0.497, 24.556], [0.311, 1.789, 24.184], [0.315, 0.535, 22.601], [9.027, 3.816, 18.696], [9.067, 9.626, 23.087], [9.065, 0.498, 24.558], [0.31, 3.262, 22.798], [3.812, 7.037, 24.183], [2.549, 8.103, 16.952], [3.8, 7.058, 18.756], [5.562, 8.187, 24.61], [7.276, 6.087, 20.424], [5.558, 0.497, 24.543], [2.046, 8.53, 19.141], [7.32, 0.53, 22.6], [2.063, 4.375, 23.079], [8.976, 4.673, 20.753], [4.986, 0.868, 15.626], [2.288, 1.839, 20.4], [5.661, 3.26, 19.333], [5.491, 7.153, 20.637], [9.058, 4.372, 23.081], [7.298, 5.783, 22.601], [0.198, 6.173, 20.427], [3.833, 0.589, 20.546], [10.467, 2.283, 19.403], [5.555, 4.377, 23.083], [2.064, 2.939, 24.607], [8.875, 5.705, 17.588], [2.062, 8.189, 24.609], [8.936, 7.232, 20.4], [2.027, 9.831, 20.933], [5.578, 9.822, 20.926], [7.317, 8.508, 22.798], [5.438, 1.847, 20.741], [5.557, 5.745, 24.561], [9.089, 10.35, 20.858], [3.8, 0.528, 22.595], [0.406, 4.778, 18.946], [5.563, 9.618, 23.08], [5.555, 2.937, 24.607], [0.502, 7.35, 18.695], [3.813, 8.504, 22.79], [7.049, 10.002, 18.895], [3.807, 1.788, 24.177], [1.887, 3.429, 19.226], [3.809, 3.251, 22.782], [5.596, 4.618, 20.974], [7.311, 7.036, 24.185], [0.315, 8.508, 22.788], [0.317, 5.784, 22.596], [7.305, 3.257, 22.788], [0.42, 0.636, 20.427], [0.315, 7.041, 24.179], [2.064, 9.625, 23.081], [3.816, 5.78, 22.599], [5.472, 8.63, 19.104], [5.054, 1.803, 18.037], [2.087, 7.151, 20.657], [7.308, 1.791, 24.179], [9.067, 8.187, 24.61], [2.064, 4.624, 20.962], [6.975, 4.7, 18.755], [8.973, 8.251, 17.782], [5.164, 3.234, 12.553], [0.644, 10.067, 18.687], [3.7, 9.361, 15.249], [0.169, 1.015, 16.604], [7.66, 4.753, 15.462], [0.276, 5.243, 16.134], [5.474, 3.968, 16.348], [3.741, 9.772, 19.028], [3.471, 3.132, 14.121], [2.488, 5.399, 16.951], [8.497, 10.32, 16.626], [6.843, 7.215, 18.511], [3.956, 2.459, 16.32], [7.361, 7.28, 15.683], [1.608, 7.34, 13.761], [9.658, 4.954, 13.733], [8.131, 6.401, 14.025], [8.229, 7.637, 12.451], [6.594, 5.572, 13.028], [6.598, 0.449, 16.999], [9.906, 3.232, 16.981]]}, "structure_after_r2SCAN": {"cell_angstrom": [10.5, 10.5, 30.0], "elements": "Si Si O O O Si O Si Si O O Si O O Si O O O O O O Si O O Si Si Si Si O O O Si O O O O Si O Si O O O O O Si O O O Si O O Si O Si O O Si O O O Si O Si O O O O O Si O Si O O O O Hf O Hf O Hf O O Hf O Hf Hf O O Hf O O O Hf O Hf O Hf O O O Hf O Hf O Hf Hf O Hf O O O O O O O O O O O O Hf O O O O Hf Hf O O Hf O O O Hf Hf Hf O Hf O O Hf O O O Ac Zr O Ac Ac O Ac O O O O O O Zr O O O Zr O O Zr O", "tags": "0110110001000111101101101011110110011101111111001001001110100000110001002121111122221222211212122111112211122121112121212212121212222122211122111111111111111111111111", "positions_angstrom": [[5.265, 9.789, 6.445], [7.458, 5.791, 9.482], [1.449, 4.796, 12.498], [4.364, 3.748, 6.85], [8.509, 5.136, 10.534], [2.086, 2.046, 13.794], [2.082, 4.79, 7.501], [4.171, 7.804, 8.459], [0.012, 1.104, 7.172], [3.274, 9.451, 12.194], [4.382, 6.175, 8.178], [0.307, 8.926, 6.181], [2.952, 1.602, 7.655], [0.874, 9.401, 15.029], [9.436, 7.902, 11.59], [6.327, 2.622, 13.93], [0.633, 2.826, 13.914], [5.263, 8.869, 7.823], [8.32, 2.691, 9.39], [10.203, 8.906, 12.661], [6.665, 4.502, 8.971], [3.672, 8.054, 11.447], [1.797, 2.923, 9.399], [0.81, 10.486, 6.284], [0.243, 8.285, 14.095], [8.231, 9.89, 6.418], [1.373, 6.388, 12.25], [5.568, 6.035, 11.73], [4.579, 6.394, 16.188], [1.927, 1.198, 12.431], [0.596, 0.721, 8.67], [6.665, 3.141, 15.382], [2.236, 1.075, 15.084], [3.448, 6.298, 5.81], [4.139, 8.991, 5.519], [9.695, 7.321, 14.885], [3.159, 0.51, 11.628], [6.471, 2.87, 11.106], [2.056, 1.378, 8.988], [2.486, 6.995, 11.286], [9.234, 8.328, 10.038], [7.261, 2.045, 16.372], [6.38, 6.594, 10.404], [3.603, 3.956, 19.019], [9.326, 3.812, 10.07], [4.453, 1.336, 11.964], [1.498, 8.148, 5.39], [10.365, 4.466, 8.977], [0.084, 3.929, 12.794], [6.758, 9.815, 5.759], [2.825, 8.132, 7.6], [6.665, 2.995, 9.539], [8.307, 6.558, 8.27], [2.994, 7.885, 5.993], [4.145, 8.315, 9.96], [2.788, 0.452, 10.068], [3.202, 6.365, 17.006], [8.932, 0.849, 6.809], [-0.035, 6.64, 11.539], [9.318, 9.075, 5.492], [3.603, 5.219, 7.07], [0.397, 2.699, 7.062], [4.455, 2.186, 7.457], [5.073, 0.924, 6.62], [4.494, 4.864, 11.465], [10.037, 3.257, 11.433], [5.297, 2.321, 8.856], [10.45, 8.149, 7.599], [1.056, 3.74, 8.171], [4.834, 7.394, 12.353], [9.045, 8.014, 8.429], [8.076, 9.159, 7.851], [1.797, 5.503, 24.38], [5.217, 8.993, 16.921], [8.792, 5.503, 24.377], [6.431, 5.642, 16.745], [7.394, 2.023, 19.273], [3.555, 5.586, 20.35], [2.082, 2.212, 17.352], [6.982, 0.403, 20.355], [8.786, 2.693, 24.436], [1.791, 0.252, 24.386], [0.043, 1.544, 24.014], [0.047, 0.291, 22.43], [8.769, 3.541, 18.534], [8.799, 9.382, 22.917], [8.797, 0.254, 24.388], [0.043, 3.017, 22.628], [3.544, 6.793, 24.012], [2.31, 7.737, 16.786], [3.596, 6.758, 18.589], [5.294, 7.942, 24.439], [7.017, 5.831, 20.253], [5.29, 0.252, 24.373], [1.778, 8.24, 18.928], [7.052, 0.285, 22.43], [1.795, 4.13, 22.909], [8.73, 4.409, 20.602], [4.822, 0.671, 15.482], [2.018, 1.553, 20.236], [5.415, 2.985, 19.204], [5.236, 6.89, 20.498], [8.79, 4.128, 22.91], [7.03, 5.539, 22.43], [-0.054, 5.893, 20.25], [3.564, 0.309, 20.366], [10.206, 2.006, 19.243], [5.287, 4.132, 22.913], [1.797, 2.695, 24.437], [8.607, 5.466, 17.534], [1.794, 7.945, 24.438], [8.689, 6.963, 20.263], [1.765, 9.554, 20.766], [5.307, 9.553, 20.759], [7.049, 8.263, 22.627], [5.166, 1.568, 20.599], [5.29, 5.5, 24.391], [8.827, 10.081, 20.704], [3.532, 0.283, 22.425], [0.168, 4.495, 18.788], [5.295, 9.374, 22.909], [5.287, 2.693, 24.437], [0.25, 7.038, 18.508], [3.545, 8.259, 22.62], [6.804, 9.747, 18.734], [3.539, 1.543, 24.006], [1.639, 3.143, 19.062], [3.541, 3.007, 22.612], [5.356, 4.357, 20.825], [7.044, 6.792, 24.014], [0.047, 8.263, 22.617], [0.049, 5.54, 22.425], [7.037, 3.013, 22.618], [0.162, 0.353, 20.232], [0.047, 6.796, 24.008], [1.796, 9.381, 22.911], [3.549, 5.536, 22.428], [5.219, 8.37, 18.923], [4.804, 1.546, 17.907], [1.845, 6.885, 20.464], [7.04, 1.546, 24.008], [8.799, 7.943, 24.44], [1.794, 4.363, 20.804], [6.71, 4.426, 18.614], [8.701, 8.053, 17.684], [5.112, 3.176, 12.478], [0.385, 9.783, 18.508], [3.517, 9.103, 15.102], [-0.078, 0.843, 16.394], [7.52, 4.522, 15.336], [0.081, 5.118, 16.115], [5.306, 3.721, 16.192], [3.47, 9.488, 18.855], [3.379, 3.007, 14.005], [2.367, 5.023, 16.825], [8.241, 10.078, 16.43], [6.585, 6.947, 18.385], [3.754, 2.235, 16.184], [7.187, 7.038, 15.578], [1.496, 7.228, 13.671], [9.56, 4.838, 13.628], [7.993, 6.208, 13.935], [8.111, 7.482, 12.392], [6.431, 5.372, 12.929], [6.382, 0.216, 16.834], [9.687, 3.043, 16.83]]}, "run_times": ["melt and quench of 2 cells with the learned potential PET-MAD, 64 runs (166 atoms): 3,029 to 5,940 s each on 4 vCPUs (AMD EPYC, Intel Xeon).", "r²SCAN relaxation, 128 runs (166 atoms): 300 to 3,095 s each on 16 vCPUs (AMD EPYC, Intel Xeon).", "HSE06 single point, 4 runs (166 atoms): 790 to 1,558 s each on 16 vCPUs (AMD EPYC, Intel Xeon)."]}